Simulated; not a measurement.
{"series": "Guests making the same hops into vacancies of amorphous Ni₅₅W₄₅, in which only the guest changes", "guest": "Cu", "host": "amorphous Ni₅₅W₄₅", "what": "One Cu atom on a site of Ni or W, hopping into a vacancy of that site's element beside it. A real glass needn't diffuse by vacancies, which can close up, above all when it's warm.", "method": "Plane-wave PAW DFT in our DFT code, in neutral cells at the host's own lattice, with a Gaussian smearing of 0.1 eV and no vibrational terms. r²SCAN relaxed the atoms to about 0.025 eV/Å, and ran climbing-image elastic bands to 0.06, at the one k-point (¼, ¼, ¼) and without the program's default test that a top has only one unstable direction. Its energies are single points with a search for lower electronic states, on a shifted 2×2×2 mesh, with a smooth cutoff centred on 510 eV, and are extrapolated to no smearing. PBEsol and RPBE have the same structures, scaled to the host's volume in that functional, with no relaxation or search of their own, so a very low barrier can come out negative. They start from r²SCAN's state, or for a foreign guest from V to Ni afresh, with a moment on it.", "search": "The learned potential PET-MAD-S 1.6 tried 24 random vacancies, each with up to three of its nearest like atoms. 18 stayed open at both ends of a hop with a barrier, and each took its easiest such hop. r²SCAN ran 12 of them for the host's own atom, and these are among those that it confirmed. So they aren't a fair sample of all its sites, and probably favour that atom over a guest. A guest starts from that atom's band. The potential also relaxed three bowed paths for it, and r²SCAN ran the lowest that went another way, if that was about as low. Other neighbours' hops, and the vacancy's way back round the guest, weren't tried.", "definitions": "The substitution energy is that of exchanging a host atom for the guest, with both elements as reservoirs. It and the binding count from any lower state to which the host relaxed once its atom was put back (host_settled_by_eV). A vacancy's formation energy is against its own element too. The binding is positive where the guest makes the vacancy cheaper to form. The barrier is the path's top over its start. The activation over the host's own atom is the guest's barrier, less that atom's on the same hop and less the binding. An element's reference is its crystal, relaxed in each functional: face-centred cubic Cu; face-centred cubic Ni (μB an atom: 0.7 in r²SCAN, 0.6 in PBEsol, 0.7 in RPBE); body-centred cubic W. A rate is (kT/h) exp(−barrier/kT), with that prefactor assumed, for a guest that is already at the start. It ignores the hop back, and so is no rate of diffusion. Neighbours lie within 0.45 Å of the sum of the two covalent radii. Charges and volumes are Bader's, and are null where the program warned of unstable basins at or beside the guest, and for Be, whose charges proved erratic. Moments are Hirshfeld's, and in a host that is otherwise no magnet a small one on the cell alone may be an artefact. atoms_near lists those within 3.6 Å of the guest, by their x, y and z from it in Å. band is at the one k-point, and gives each image's distance of the guest from its start in Å, and its energy in eV. Of the other bands, an unfinished one was usually stopped as too high, so its top is no saddle, and one to no well ends under 0.05 eV below its top. band's_warnings are the program's own codes. estimated_change_at_a_relaxed_volume_eV comes from the pressures and the bulk modulus, and isn't included in any value.", "lab_check": "This missed its check. In 14 cases in glasses of metals alone, changes between guests in the main method's mean activation over the host's own atom were set against those in measured activation energies of diffusion (Hahn et al., 1987; Dörner and Mehrer, 1991; Sharma et al., 1994; Faupel et al., 2003). They were off by a mean of 0.28 eV, or 99% of their measured size, and 3 of the 6 over 0.3 eV had the right sign. No barrier, binding, substitution energy or vacancy's energy was checked by itself.", "known_errors": "Sites differ, and one guest's barriers in one host scatter by a median 60% of their mean. A missed path leaves a barrier too high. Twice as many bowed paths from another seed moved 48 barriers by a mean of 0.000 eV (0.0% of their mean size). Going from the one k-point to the mesh moved 1309 barriers of voids and vacancies by a mean of 0.05 eV (5% of their mean size), and a 3×3×3 mesh then moved 16 voids' barriers by a mean of 0.02 eV (1% of their mean size). VASP's r²SCAN, on the same structures, differed from 23 barriers by a mean of 0.005 eV (0.5% of their mean size). The test of a top's order left 13 voids' barriers unchanged, 12 of them in metallic glasses. Three more, in trial cells of nitrides, gave no comparison, as the repeat found a lower start. No larger cell was tried.", "the_host": {"cells": "3 periodic cells with no surface, chosen from four or five for a low energy and no strong Bragg peak, though so small a cell can be partly ordered or demixed. Learned potentials quenched them from the melt (NEP89, under 1 GPa, at about 2 and 30 K/ps; PET-MAD-S 1.6 at about 60 K/ps). The learned PET-MAD-S 1.6 annealed each briefly and kept whichever of 520 or more local disturbances, swaps of unlike atoms among them, lowered it, and r²SCAN relaxed it to about zero stress. Such a glass can still settle further, and a deposited film can be more porous, less pure or crystalline.", "atoms_in_a_cell": {"Ni": 55, "W": 45}, "in_r²SCAN_without_spin": {"density_g_cm3": 14.75, "one_cell's_rough_bulk_modulus_GPa": 280, "states_at_the_Fermi_level_per_eV_and_atom": 0.85, "mean_Bader_charges_e": {"Ni": -0.38, "W": 0.46}}}, "over_the_hops": {"on_Ni_sites": {"substitution_energy_eV": {"count": 3, "mean": {"r²SCAN": 0.51, "PBEsol": 0.56, "RPBE": 0.55}, "r²SCAN's_range": [0.31, 0.67], "r²SCAN's_standard_error": 0.11, "methods'_agreement_beyond_0.05_eV": {"on_each_member's_sign": {"agree": 3, "disagree": 0}, "on_each_pair's_order": {"agree": 3, "disagree": 0}}}, "binding_to_the_vacancy_eV": {"count": 1, "mean": {"r²SCAN": -0.16, "PBEsol": -0.15, "RPBE": -0.15}, "methods'_agreement_beyond_0.05_eV": {"on_each_member's_sign": {"agree": 1, "disagree": 0}}}, "barrier_eV": {"count": 1, "mean": {"r²SCAN": 1.78, "PBEsol": 1.85, "RPBE": 1.67}, "methods'_agreement_beyond_0.05_eV": {"on_each_member's_sign": {"agree": 1, "disagree": 0}}}, "activation_over_the_host's_own_atom_eV": {"count": 1, "mean": {"r²SCAN": 0.07, "PBEsol": 0.07, "RPBE": 0.06}, "methods'_agreement_beyond_0.05_eV": {"on_each_member's_sign": {"agree": 1, "disagree": 0}}}}, "on_W_sites": {"substitution_energy_eV": {"count": 1, "mean": {"r²SCAN": 0.7, "PBEsol": 0.67, "RPBE": 0.67}, "methods'_agreement_beyond_0.05_eV": {"on_each_member's_sign": {"agree": 1, "disagree": 0}}}, "binding_to_the_vacancy_eV": null, "barrier_eV": null, "activation_over_the_host's_own_atom_eV": null}}, "hops": [{"hop": 1, "cell": 2, "between_sites_of": "Ni", "no_barrier": "The guest hardly rests at its start, as its path rises by under 0.05 eV, on the band or in the single points.", "no_binding": "The pair falls from its start with hardly any barrier, so that is no resting place.", "substitution_energy_eV": {"r²SCAN": 0.55, "PBEsol": 0.6, "RPBE": 0.6}, "barrier_of_the_host's_own_atom_eV": {"r²SCAN": 0.3, "PBEsol": 0.24, "RPBE": 0.23}, "vacancy's_formation_energy_with_no_guest_eV": {"r²SCAN": 2.0, "PBEsol": 2.16, "RPBE": 1.98}, "in_r²SCAN": {"with_no_vacancy": {"distance_from_the_site_Å": 0.1, "neighbours": {"Ni": {"count": 5, "shortest_Å": 2.35, "mean_Å": 2.53}, "W": {"count": 7, "shortest_Å": 2.53, "mean_Å": 2.73}}, "charge_e": -0.38, "volume_Å³": 11.3, "moment_μB": 0.0}, "at_the_start": {"neighbours": {"Ni": {"count": 3, "shortest_Å": 2.31, "mean_Å": 2.4}, "W": {"count": 7, "shortest_Å": 2.51, "mean_Å": 2.75}}, "charge_e": -0.31, "volume_Å³": 12.3, "moment_μB": 0.0, "atoms_near": "Ni -2.23 -0.61 -0.04; Ni 1.15 -2.11 0.37; Ni 1.65 -0.91 -1.59; W 2.20 0.23 1.19; W 0.77 2.46 0.33; W -1.43 1.59 -1.50; W -0.81 -1.47 -2.06; W -1.68 1.52 1.45; W -1.11 -2.82 0.31; Ni 0.54 1.22 2.75; W 0.90 1.25 -2.73; Ni 2.83 1.21 -0.99"}}}, {"hop": 2, "cell": 2, "between_sites_of": "W", "no_barrier": "Beside this guest, a host atom (Ni) moved into the vacancy, so the guest doesn't make this hop.", "no_binding": "The vacancy didn't stay open beside this guest.", "substitution_energy_eV": {"r²SCAN": 0.7, "PBEsol": 0.67, "RPBE": 0.67}, "barrier_of_the_host's_own_atom_eV": {"r²SCAN": 0.96, "PBEsol": 0.93, "RPBE": 0.91}, "vacancy's_formation_energy_with_no_guest_eV": {"r²SCAN": 1.84, "PBEsol": 1.93, "RPBE": 1.64}, "in_r²SCAN": {"with_no_vacancy": {"distance_from_the_site_Å": 0.3, "neighbours": {"Ni": {"count": 3, "shortest_Å": 2.42, "mean_Å": 2.47}, "W": {"count": 8, "shortest_Å": 2.64, "mean_Å": 2.78}}, "charge_e": -0.21, "volume_Å³": 11.9, "moment_μB": 0.0}, "at_the_start": {"neighbours": {"Ni": {"count": 4, "shortest_Å": 2.42, "mean_Å": 2.48}, "W": {"count": 8, "shortest_Å": 2.64, "mean_Å": 2.81}}, "charge_e": -0.23, "volume_Å³": 11.7, "moment_μB": 0.0, "atoms_near": "Ni 0.41 1.45 -1.90; Ni -1.73 -1.59 -0.59; Ni 1.66 -0.83 1.66; Ni -1.13 2.30 -0.02; W 2.28 1.33 -0.02; W -2.20 0.40 1.44; W -0.67 -1.59 2.09; W 0.18 1.59 2.21; W 0.16 -1.23 -2.43; W 0.57 -2.69 -0.12; W -2.85 0.59 -1.06; W 2.76 -1.45 -0.62; Ni 2.38 0.22 -2.32"}}}, {"hop": 3, "cell": 3, "between_sites_of": "Ni", "barrier_eV": {"r²SCAN": 1.78, "PBEsol": 1.85, "RPBE": 1.67}, "end_over_start_eV": {"r²SCAN": 1.69, "PBEsol": 1.78, "RPBE": 1.67}, "substitution_energy_eV": {"r²SCAN": 0.31, "PBEsol": 0.37, "RPBE": 0.37}, "binding_to_the_vacancy_eV": {"r²SCAN": -0.16, "PBEsol": -0.15, "RPBE": -0.15}, "activation_over_the_host's_own_atom_eV": {"r²SCAN": 0.07, "PBEsol": 0.07, "RPBE": 0.06}, "barrier_of_the_host's_own_atom_eV": {"r²SCAN": 1.86, "PBEsol": 1.93, "RPBE": 1.76}, "vacancy's_formation_energy_with_no_guest_eV": {"r²SCAN": 0.44, "PBEsol": 0.55, "RPBE": 0.38}, "log10_of_the_hop's_rate_per_s": {"100 °C": {"r²SCAN": -11.1, "PBEsol": -12.1, "RPBE": -9.7, "spread": 2.4}, "400 °C": {"r²SCAN": -0.1, "PBEsol": -0.7, "RPBE": 0.6, "spread": 1.3}}, "in_r²SCAN": {"with_no_vacancy": {"distance_from_the_site_Å": 0.0, "neighbours": {"Ni": {"count": 6, "shortest_Å": 2.4, "mean_Å": 2.55}, "W": {"count": 7, "shortest_Å": 2.66, "mean_Å": 2.86}}, "charge_e": -0.12, "volume_Å³": 11.5, "moment_μB": 0.0}, "at_the_start": {"neighbours": {"Ni": {"count": 5, "shortest_Å": 2.43, "mean_Å": 2.58}, "W": {"count": 7, "shortest_Å": 2.52, "mean_Å": 2.75}}, "charge_e": -0.26, "volume_Å³": 11.9, "moment_μB": 0.0, "atoms_near": "Ni -1.86 0.88 -1.29; Ni 1.19 -1.53 -1.54; Ni 2.28 0.47 -0.88; W 1.75 0.96 1.54; Ni 0.27 0.63 -2.44; W -2.19 -1.39 0.31; W 0.71 -2.49 0.71; W -2.21 0.92 1.39; W 0.77 2.50 -1.09; W -0.29 -1.06 2.64; Ni -0.51 2.77 0.92; W -1.23 -1.72 -2.11; Ni -0.37 1.45 2.90"}, "at_the_top": {"neighbours": {"Ni": {"count": 4, "shortest_Å": 2.36, "mean_Å": 2.51}, "W": {"count": 5, "shortest_Å": 2.45, "mean_Å": 2.78}}, "charge_e": -0.15, "volume_Å³": 12.8, "moment_μB": 0.0, "atoms_near": "Ni 1.10 0.94 -1.87; W 0.51 2.23 0.89; Ni 1.96 -1.46 -0.41; W -0.71 -2.38 -0.32; Ni 0.28 0.38 2.53; W -1.75 -0.85 1.73; Ni -0.21 -1.08 -2.37; W 1.25 -1.94 1.98; Ni -1.68 1.74 1.86; Ni 2.49 0.28 1.78; W 3.16 0.75 -0.53; W -3.27 -1.06 -0.75; W -0.44 2.92 -2.02"}, "moving_most_across_the_top": "the guest", "at_the_end": {"neighbours": {"Ni": {"count": 5, "shortest_Å": 2.34, "mean_Å": 2.53}, "W": {"count": 5, "shortest_Å": 2.42, "mean_Å": 2.62}}, "charge_e": -0.31, "volume_Å³": 12.5, "moment_μB": 0.0}, "jump_Å": 2.21, "neighbours_left_behind": 7, "other_atoms_that_moved_over_1_Å": [], "band": [[0.0, 0.0], [0.1, 0.1], [0.2, 0.18], [0.5, 0.54], [1.0, 1.31], [1.7, 1.78], [2.0, 1.69], [2.2, 1.63]], "moved_with_spin": false, "rise_in_the_cell's_pressure_from_start_to_top_GPa": 1.15, "estimated_change_at_a_relaxed_volume_eV": {"barrier": 0.03}}}, {"hop": 4, "cell": 3, "between_sites_of": "Ni", "no_barrier": "The guest hardly rests at its start, as its path rises by under 0.05 eV, on the band or in the single points.", "no_binding": "The pair falls from its start with hardly any barrier, so that is no resting place.", "substitution_energy_eV": {"r²SCAN": 0.67, "PBEsol": 0.72, "RPBE": 0.69}, "barrier_of_the_host's_own_atom_eV": {"r²SCAN": 0.22, "PBEsol": 0.19, "RPBE": 0.18}, "vacancy's_formation_energy_with_no_guest_eV": {"r²SCAN": 1.72, "PBEsol": 1.87, "RPBE": 1.65}, "in_r²SCAN": {"with_no_vacancy": {"distance_from_the_site_Å": 0.1, "neighbours": {"Ni": {"count": 7, "shortest_Å": 2.31, "mean_Å": 2.53}, "W": {"count": 4, "shortest_Å": 2.42, "mean_Å": 2.54}}, "charge_e": -0.3, "volume_Å³": 11.1, "moment_μB": 0.0}, "at_the_start": {"neighbours": {"Ni": {"count": 6, "shortest_Å": 2.33, "mean_Å": 2.52}, "W": {"count": 4, "shortest_Å": 2.41, "mean_Å": 2.56}}, "charge_e": -0.27, "volume_Å³": 11.8, "moment_μB": 0.0, "atoms_near": "Ni -1.63 1.64 -0.32; W -0.37 -2.30 0.63; Ni 1.34 -1.36 -1.48; Ni 0.76 2.29 0.22; W 0.03 0.89 -2.31; W 0.67 0.36 2.37; Ni -1.90 -0.03 1.67; Ni 1.89 -1.59 0.85; Ni -2.56 -1.20 -0.20; W -1.25 -1.40 -2.17; W -1.17 2.56 2.19"}}}], "run_times": ["r²SCAN relaxations and elastic bands in our DFT code, for a hop into a vacancy, 4 runs (99 atoms): 25 to 39 s each on one H200.", "searches for lower electronic states, and single points in r²SCAN, PBEsol and RPBE, in our DFT code, 10 runs (99 to 100 atoms): 46 to 142 s each on one H200.", "a search for paths on the learned potential PET-MAD-S 1.6, 4 runs (99 atoms): 250 to 339 s each on 4 vCPUs (Intel Xeon).", "r²SCAN relaxations and elastic bands in our DFT code, for a hop into a vacancy, 4 runs (99 atoms): 298 to 611 s each on 16 vCPUs (AMD EPYC).", "r²SCAN relaxations in our DFT code, of a guest on the host's site, 4 runs (100 atoms): 113 to 226 s each on 8 vCPUs (AMD EPYC).", "searches for lower electronic states, and single points in r²SCAN, PBEsol and RPBE, in our DFT code, 4 runs (100 atoms): 1,291 to 1,586 s each on 16 vCPUs (AMD EPYC, Intel Xeon).", "r²SCAN relaxation of an element's crystal in our DFT code, 3 runs (1 atoms): 7 to 9 s each on 8 vCPUs (AMD EPYC).", "PBEsol relaxation of an element's crystal in our DFT code, 3 runs (1 atoms): 7 s each on 8 vCPUs (AMD EPYC).", "RPBE relaxation of an element's crystal in our DFT code, 3 runs (1 atoms): 8 s each on 8 vCPUs (AMD EPYC).", "searches for lower electronic states, and single points in r²SCAN, PBEsol and RPBE, in our DFT code (100 atoms): 49 s on one H100."]}